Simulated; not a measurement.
{"formula": "La2Ni4InSb3", "space_group": "P-4m2", "property": "orbital make-up of the electronic states", "method": {"name": "r²SCAN, with Löwdin's projections of the states", "program": "our DFT code", "known_error": "In our tests on 61 crystals, our DFT code and VASP agreed within 0.05 eV on a centre and 1 point on a share nine times in ten, but another choice of orbitals often changes a share by 10 to 60% of itself, and typically moves a centre by 0.1 eV, or by 0.3 for an early metal's d and 0.7 for a metal's p."}, "notes": ["Our DFT code projects the states on free atoms' orbitals, made orthogonal by Löwdin's method, and our own script averages over energy, so counts and shares are approximate.", "A shell's centre is the mean energy of the middle 80% of its filled states, over all its element's atoms, and its marks are the means around their 10% and 90% points. Its count includes its share of the bonds, so a formally empty shell has one too.", "Energies are from the Fermi level, and states are counted down to −12 eV, or −17 for La 5d, In 5s, In 5p, Sb 5s and Sb 5p. A shell may have gaps between its marks, so its centre is a mean and needn't be a level. Weight in a distant band can pull a mark far out, and the centre too.", "Densities of states are of both spins, and are converged to about 5%, except beside narrow peaks and in dips. Those at the Fermi level are averaged over about 0.1 eV, so beside a steep edge they take in its tail.", "The rest of the states lies in shells that aren't named, such as most elements' outer s, or in no orbital, as between the atoms. Most metals' empty p shells aren't projected on, so their neighbours' counts and shares take in part of that weight.", "The d shell of La is wide enough to take in part of the neighbours' states, so its weight in the filled states and at the Fermi level can be too high.", "The f shell of La is empty in the free atom, so its count is mixed in from other states, and its weight in the filled states and at the Fermi level depends much on the projection.", "These states are calculated without spin–orbit coupling, which would split In 5p and Sb 5p."], "structure": {"cell": {"a": 4.422, "c": 10.271}, "sites": [["La", "2g", 0, 0.5, 0.2379], ["Ni", "1a", 0, 0, 0], ["Ni", "1b", 0.5, 0.5, 0], ["Ni", "2g", 0, 0.5, 0.6293], ["In", "1c", 0.5, 0.5, 0.5], ["Sb", "1d", 0, 0, 0.5], ["Sb", "2g", 0, 0.5, 0.874]], "relaxed_in": "r²SCAN", "starting_structure": "a calculated one from the Alexandria database"}, "values": {"filled_shells": {"La 5d": {"electrons_per_atom": 2.3, "centre_eV": -2.55, "lower_mark_eV": null, "upper_mark_eV": -0.4}, "La 4f": {"electrons_per_atom": 0.2, "centre_eV": -1.72, "lower_mark_eV": -4.6, "upper_mark_eV": -0.2}, "Ni 3d": {"electrons_per_atom": 9.0, "centre_eV": -1.78, "lower_mark_eV": -3.2, "upper_mark_eV": -0.8}, "In 5s": {"electrons_per_atom": 1.2, "centre_eV": -5.94, "lower_mark_eV": -8.7, "upper_mark_eV": -2.2}, "In 5p": {"electrons_per_atom": 2.2, "centre_eV": null, "lower_mark_eV": null, "upper_mark_eV": -0.5}, "Sb 5s": {"electrons_per_atom": 1.5, "centre_eV": -10.14, "lower_mark_eV": -11.0, "upper_mark_eV": -6.5}, "Sb 5p": {"electrons_per_atom": 3.6, "centre_eV": -3.68, "lower_mark_eV": -5.6, "upper_mark_eV": -1.2}}, "states_at_the_fermi_level_per_eV_per_atom": 0.48, "mean_states_per_eV_per_atom_in_ranges_from_the_fermi_level": {"−1.5 to 0 eV": 1.0, "−0.3 to 0 eV": 0.54, "0 to 0.3 eV": 0.45, "0 to 1.5 eV": 0.36}, "shares_at_the_fermi_level_percent": {"Ni 3d": 41, "La 5d": 22, "Sb 5p": 17, "In 5p": 6, "La 4f": 4, "Sb 5s": 2, "In 5s": 1, "the rest": 6}, "states_at_the_fermi_level_per_eV_per_atom_of_its_element": {"La 5d": 0.53, "La 4f": 0.095, "Ni 3d": 0.5, "In 5s": 0.064, "In 5p": 0.31, "Sb 5s": 0.025, "Sb 5p": 0.28}}, "ground_state": {"method": "r²SCAN", "program": "our DFT code", "energy_above_hull_meV_per_atom": 8, "magnetic_order": "none"}, "notes_on_the_results": {"notes": ["Part of In 5p lies far down, among the s bands, which pull its lower mark down to −9.0 eV, and can pull its centre too, which comes out at −3.19 eV, so neither is given as a value.", "Part of La 5d lies far down, among the s bands, which pull its lower mark down to −7.7 eV, so that isn't given as a value.", "Within 1.5 eV of the Fermi level the density of states, per eV and atom and averaged over about 0.1 eV, is highest (2.55) at the lower end of that range. Within 1.5 eV of the Fermi level it is lowest (0.15) at +1.10 eV."]}, "run_times": {"this_property": ["Our DFT code, r²SCAN single point with density of states (10 atoms, 256 k-points, 1,575-point k-mesh for the density of states): 43 s on 16 vCPUs (AMD EPYC)."]}}